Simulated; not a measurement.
{"film": "amorphous In–Ga–Zn oxide (In:Ga:Zn = 1:3:6)", "defect": "one added H", "series": "Added H atoms in amorphous In–Ga–Zn oxide (In:Ga:Zn = 1:3:6), from site to site", "method": "Plane-wave PAW DFT in our DFT code, at the one k-point (¼, ¼, ¼) and at the film's own fixed lattice. r²SCAN found the structures, with the middle of a smooth cutoff at 330 eV in the searches and then at 540 eV. HSE06, DD-PBE0 and HISS are single points at those structures, at 510 eV. DD-PBE0 has 1/ε∞ = 0.288 of exact exchange, by the film's calculated ε∞, and HISS is a double range-separated hybrid. An even number of electrons was relaxed without spin, and then tested for a lower magnetic state in r²SCAN, but in the hybrids only at saddles with a narrow gap. \"HSE06, relaxed\" is no single point, but has each structure converged again in HSE06. At each charge DFT relaxed starting structures about the site, and for a full shell that stayed there a learned potential proposed more. The lowest form at the site was taken, which needn't be the lowest in the cell. Where hops were searched, it then settled, step by step, into any lower minimum that it reaches with its electrons kept, either over less than 0.2 eV or, if that minimum is no hop away, by a way no higher than its lowest hop. Values are for the settled form unless they say otherwise. H was searched throughout one sphere, of radius 3.5 Å about an O, so its forms lie at different places. At +1 it's a hydroxyl. At −1 it was searched as H⁻ on metal, and separately as a hydroxyl beside two electrons that metals trap within 4.2 Å of the H, and a level takes the lower of those in each method unless it says otherwise. That second search mostly began by drawing two metals together as the O between them made way. It had no learned potential, hops or settling, so how fast its form arises is unknown, and charge 0 wasn't started from it. A formation energy has the Fermi level at the conduction edge, counts O from ½O₂ and H from ½H₂ at rest, and has Kumagai and Oba's correction for a charge's images. A level (q/q′) is the Fermi level at which those charges tie. Levels are counted from the same method's conduction edge in the perfect cell, with its atoms at rest, so a negative one is in the gap and a positive one in the band. That edge is at Γ, from a 2×2×2 mesh. Electrons that spread over more than a quarter of the atoms are the band's, and give no value. Atoms' shares and charges, lengths and harmonic wavenumbers are r²SCAN's. A free energy adds the ideal gas and three modes for each atom that comes or goes, and no other change in the film's vibrations or edges. To see whether the glass itself had relaxed, each full shell's form was undone, with any missing O put back in the best of up to 25 holes. A form one hop away wasn't, and may include such a gain. It's the end of one of the lowest few hops, and others may end lower. In, Ga and Zn count as bonded to O within 2.65, 2.35 and 2.5 Å, and to H within 2.45, 2.2 and 2.25. A bond to O is broken or made if it passes that by 0.15 Å on both sides. Coordinates are in Å from the O, the vacant site, the H or the middle of two H.", "film's_making": "The film is modelled by 8 cubic, periodic and stoichiometric cells of 154 atoms, with no surface and no hydrogen of their own. A learned potential cooled each from a melt, at 10 K/ps from 1,900 to 700 K, at no pressure. r²SCAN relaxed the cells to zero pressure, though a cube keeps a shear stress of about 1 GPa, and aged them: it put a vacancy (neutral, and +2) or a proton at each O, or a hydride beside each metal atom, relaxed, undid that and relaxed again, and kept any form that was over 0.04 eV lower with no O–O or metal–metal bond. A wider search can still find lower ones. A sputtered or ALD film isn't made so, and its structure may differ.", "known_errors": "At 34 sites r²SCAN's search was repeated with twice the effort and another seed. Of their 60 forms, 49 kept their energy within 0.05 eV. Seven came out lower, by up to 0.4 eV (about 30% of r²SCAN's gap), and four higher, by up to 0.75. Forms in five compositions were relaxed again in cells eight times as large, in r²SCAN at the lower cutoff and with no new search. Some bare vacancies then gave their electrons to the band, and fell by 0.4 to 1.5 eV (30% of r²SCAN's gap or more), so the small cell can hold forms that a film wouldn't. They were all three neutral ones whose filled level lay within 0.3 eV of the conduction edge, three of 13 from there to 0.7, and seven of nine at +1 within 0.6, but none of 13 deeper forms. With electrons kept at the defect, 39 levels moved by 0.05 eV (root mean square; 4% of that gap), and 81 formation energies by 0.06, but 20 others, in which more than five atoms move over 0.5 Å, by 0.18 (15%). At the same structures, 16 r²SCAN levels differed in VASP by 0.04 eV, and 40 formation energies by 0.07 (root mean squares; 3 and 5% of the gap). From each method's conduction edge, 29 levels lay on average 0.57 eV higher in r²SCAN than in the RPA with G₀W₀'s edge, and 0.40 higher in HSE06 (19 and 14% of G₀W₀'s gap). DD-PBE0's and HISS's differed from the RPA's by 2 and 5% of it (root mean squares), though their gaps are 17% wider. Those tests were made before the hydroxyl was searched at −1. With about twice the starts its energy stayed within 0.05 eV at 17 of 24 sites, fell at six, by up to 0.3 eV (about 25% of r²SCAN's gap), and rose at one, by 0.4. A site then also starts from the whole cell's other minima, which lowered about one in eight, by a median of 0.3 eV and up to 1.2. Others may be missed by as much. In cells eight times as large, 20 forms with two electrons trapped beside one H were relaxed again too. Five of the nine whose filled level lay over r²SCAN's conduction edge or within 0.3 eV of it gave them to the band, but none of 11 deeper ones. With their electrons kept, their levels moved by 0.05 eV (root mean square; 3% of r²SCAN's gap). With the hydroxyl, 13 r²SCAN levels differed in VASP by 0.02 eV (2% of the gap), and 11 lay on average 0.57 eV over the RPA's, HSE06's 0.36 over, DD-PBE0's 0.04 under and HISS's 0.06 over (19, 12, 1 and 2% of G₀W₀'s gap). The correction for images puts its whole charge at the H, which by a model of two point charges lowers its level by about 0.02 eV.", "lab_check": "We found no measured thermodynamic level or formation energy of this defect in an amorphous film, so those and their trends with composition are unchecked. r²SCAN and HSE06 make H a shallow donor in crystalline ZnO, In₂O₃ and β-Ga₂O₃, as H or muonium is observed to be, while DD-PBE0 and HISS put its (+1/−1) level 0.3 eV under β-Ga₂O₃'s conduction edge. In dense amorphous InGaZnO₄ each method makes the lowest H⁺ stabler than the lowest H⁻ up to the conduction edge, in all eight cells, and in HSE06 no neutral atom was stable at any of 58 sites, as measured carriers and muons imply. A hydroxyl beside two trapped electrons, which was searched after that check, is stabler than the cell's lowest H⁺ at the edge in one of them in DD-PBE0 and HISS, and in none in r²SCAN or HSE06. With no bar set, H⁻'s filled level there (at the 50 or so sites where it stood out from the valence band) was on average 27% shallower in HSE06 than a measured state that grows with H but may be OH's, and 3 to 6% deeper in HISS and DD-PBE0. Five of hydrogen's harmonic wavenumbers in crystalline ZnO and In₂O₃ were 5.3% from measured ones in r²SCAN (root mean square, with the stretches' anharmonicity taken out), which just misses our bar of 5%. HSE06's gap of amorphous InGaZnO₄ is 21% under measured ones, and DD-PBE0's and HISS's are 8 to 9% over.", "cell": {"atoms": "In7 Ga21 Zn42 O84", "side_Å": 12.43, "film's_density_g/cm³": 5.44}, "site": "cell 6, site 124, an O that was chosen at random, apart from its cell's others", "cell's_gap_eV": {"r²SCAN": 1.45, "HSE06": 2.62, "DD-PBE0": 3.69, "HISS": 3.51, "HSE06, relaxed": 2.67}, "calculated_static_permittivity_in_the_correction": 11.7, "charges": [{"charge": "+1", "starting_structures": "53, of which 15 went to another place or bonding", "hydrogen_is": "a hydroxyl", "hydrogen": [{"nearest_O_Å": 0.973, "next_O_Å": 2.38, "between_those_O_Å": 2.78, "nearest_O's_metals": "Zn at 2.01 Å (4 O), Zn at 2.03 Å (4 O), Zn at 2.05 Å (4 O)", "Bader_charge_e": 0.61}], "from_the_chosen_site_Å": 3.22, "film's_change": {"furthest_move": "Zn by 1.96 Å", "move_over_0.5_Å": "1 Zn", "bonds_broken": "2 Zn–O", "bonds_made": "4 Zn–O"}, "atoms_within_3.5_Å_xyz": "H 0.00 0.00 0.00; O -0.11 0.91 -0.33; O -1.98 -1.13 -0.68; Zn -1.86 0.71 -1.31; O 1.23 -1.93 -0.96; Zn 1.70 1.57 -1.01; Zn -0.09 2.28 1.16; O -0.86 -1.70 1.94; Zn -0.68 -2.57 -1.31; Ga -2.50 -1.38 1.13; O 0.81 1.64 2.78; Zn 1.01 -2.13 2.41; O 1.49 3.08 0.19", "H's_wavenumbers_cm⁻¹": [3634, 937, 735], "formation_energy_eV": {"r²SCAN": -0.65, "HSE06": -0.38, "DD-PBE0": 0.07, "HISS": 0.05, "HSE06, relaxed": -0.35}, "of_which_the_images'_correction_in_r²SCAN_eV": 0.12, "to_add_for_a_free_energy_eV": {"for its H, against 0.05 bar of H₂": {"100 °C": 0.45, "250 °C": 0.57}}}, {"charge": "0", "searched_without": "any start from the hydroxyl beside trapped electrons, which with one electron may be a form too, and the lowest", "starting_structures": "2, of which 1 gave electrons to the conduction band", "hydrogen_is": "H on metal", "hydrogen": [{"nearest_O_Å": 2.176, "its_metals": "Zn at 1.81 Å (5 O), Zn at 1.83 Å (4 O)", "Bader_charge_e": -0.17}], "from_the_chosen_site_Å": 3.17, "film's_change": {"furthest_move": "O by 0.51 Å", "move_over_0.5_Å": "1 O"}, "formation_energy_eV": {"r²SCAN": 1.98, "HSE06": 2.32, "DD-PBE0": 2.35, "HISS": 2.46}}, {"charge": "−1", "searched_as": "H⁻ on metal", "starting_structures": "45, of which 14 went to another place or bonding and 3 gave electrons to the conduction band", "hydrogen_is": "H on metal", "hydrogen": [{"nearest_O_Å": 2.602, "its_metals": "Zn at 1.62 Å (3 O), Zn at 1.83 Å (4 O)", "Bader_charge_e": -0.44}], "from_the_chosen_site_Å": 2.64, "film's_change": {"furthest_move": "O by 0.75 Å", "move_over_0.5_Å": "1 O", "bonds_made": "1 Ga–O"}, "atoms_within_3.5_Å_xyz": "H 0.00 0.00 0.00; Zn 0.13 -1.30 0.97; Zn -1.28 -0.38 -1.26; Ga 1.16 1.34 1.81; O -2.33 -1.09 0.37; O 1.61 -0.42 2.05; O 0.02 -1.38 -2.35; O -1.40 1.56 -1.75; O -0.34 2.36 1.50; O 2.19 1.91 0.35; Zn -1.30 2.77 -0.22; O 0.55 -3.03 0.24; O -0.70 -0.20 3.13; Zn 0.33 2.18 -2.43; Zn 3.04 0.82 -1.02; Zn -2.43 -0.70 2.24; Ga 0.55 -2.98 -1.63; O 1.92 1.09 -2.68", "H's_wavenumbers_cm⁻¹": [1535, 1037, 595], "highest_filled_Kohn–Sham_level_with_over_8%_on_H,_where_near_or_over_the_valence_edge_eV": {"r²SCAN": -1.02, "HSE06": -2.04, "DD-PBE0": -3.08, "HISS": -2.84, "HSE06, relaxed": -2.08}, "formation_energy_eV": {"r²SCAN": 1.02, "HSE06": 0.85, "DD-PBE0": 0.38, "HISS": 0.44, "HSE06, relaxed": 0.82}, "of_which_the_images'_correction_in_r²SCAN_eV": 0.11, "to_add_for_a_free_energy_eV": {"for its H, against 0.05 bar of H₂": {"100 °C": 0.31, "250 °C": 0.43}}}, {"charge": "−1", "searched_as": "a hydroxyl beside two trapped electrons", "starting_structures": "91, of which 26 gave electrons to the conduction band, 15 went to another place or bonding and 1 trapped their charge elsewhere in the film. The structure given was relaxed from a minimum of another search in this cell", "hydrogen_is": "a hydroxyl", "hydrogen": [{"nearest_O_Å": 1.081, "next_O_Å": 1.42, "between_those_O_Å": 2.5, "nearest_O's_metals": "Ga at 1.93 Å (5 O), Zn at 2.09 Å (4 O), Zn at 2.12 Å (4 O)", "Bader_charge_e": 0.62}], "trapped_electrons": {"of_the_highest_filled_level": "Ga with 3 O has 23% (and gains 0.74 e), Zn with 3 O has 19% (and gains 0.36 e)", "closest_of_those_metals": "Ga–Zn at 2.34 Å, against 2.90 in the perfect film"}, "from_the_chosen_site_Å": 1.51, "film's_change": {"furthest_move": "O by 1.21 Å", "move_over_0.5_Å": "4 O, 1 Ga, 1 In and 2 Zn", "bonds_broken": "1 In–O, 2 Ga–O and 2 Zn–O", "bonds_made": "1 In–O and 2 Ga–O"}, "atoms_within_3.5_Å_xyz": "H 0.00 0.00 0.00; O 0.38 0.98 0.25; O -0.37 -1.32 -0.36; Ga 2.05 0.25 0.88; Zn -0.41 1.96 -1.42; Zn -1.35 1.71 1.22; O 0.98 -0.77 2.25; Zn 1.03 -2.44 0.18; Zn -0.36 -1.28 -2.32; Zn -1.94 -1.63 0.89; O -1.89 0.02 2.01; O 2.61 -1.34 0.15; O -0.30 0.66 -2.87; O -2.08 2.35 -0.50; Zn -0.53 -0.28 3.29; O 3.24 1.13 -0.43", "H's_wavenumbers_cm⁻¹": [1716, 1417, 1202], "trapped_electrons'_Kohn–Sham_level_eV": {"r²SCAN": -0.25, "HSE06": -0.89, "DD-PBE0": -1.84, "HISS": -1.43, "HSE06, relaxed": -0.96}, "formation_energy_eV": {"r²SCAN": 0.55, "HSE06": 0.37, "DD-PBE0": -0.07, "HISS": 0.06, "HSE06, relaxed": 0.33}, "of_which_the_images'_correction_in_r²SCAN_eV": 0.08, "relaxed_at_+1,_in_r²SCAN_at_the_lower_cutoff": {"over_the_form_given_at_+1_eV": 0.67, "film's_furthest_atom_from_its_first_place_Å": 1.1}}], "level_(+1/−1)_from_the_conduction_edge_eV": {"r²SCAN": 0.6, "HSE06": 0.37, "DD-PBE0": -0.07, "HISS": 0.01, "HSE06, relaxed": 0.34}, "that_level_with_each_form_at_−1_eV": {"searched as H⁻ on metal": {"r²SCAN": 0.83, "HSE06": 0.61, "DD-PBE0": 0.15, "HISS": 0.19, "HSE06, relaxed": 0.59}, "searched as a hydroxyl beside two trapped electrons": {"r²SCAN": 0.6, "HSE06": 0.37, "DD-PBE0": -0.07, "HISS": 0.01, "HSE06, relaxed": 0.34}}, "stable_charge_at_the_conduction_edge,_before_any_hop": {"r²SCAN": "+1", "HSE06": "+1", "DD-PBE0": "−1", "HISS": "+1", "HSE06, relaxed": "+1"}, "those_methods_agree_on_it": false, "repeats": [{"method": "r²SCAN in VASP 6.6.1, with its usual PAW potentials (In_d, Ga_d, Zn, O and H), at 600 eV and at the same k-point and structures. Where a filled level lies within 0.5 eV of the conduction edge, the lower of a singlet and a triplet is taken. A charged cell's PBEsol start warns of BRMIX, as it begins from neutral atoms. The gases, the alignment, the gap and the edge are VASP's own, the last two from a run at Γ alone.", "cell's_gap_eV": 1.42, "formation_energy_by_charge,_with_the_first_form_at_−1_eV": {"+1": -0.68, "−1": 1.02}, "level_(+1/−1)_with_the_first_form_at_−1,_from_the_conduction_edge_eV": 0.85}], "notes": ["At charge +1, the film doesn't go back once the defect is undone, but in r²SCAN stays 0.40 eV over where it began.", "At charge 0, in relaxed HSE06, the electrons lie in the conduction band, so there is no value.", "At charge 0, the program warns of gap_may_close in relaxed HSE06.", "At charge 0, relaxing in HSE06 led to another structure, with a move of 1.2 Å, so that has no value.", "In the second form at −1, in r²SCAN, the highest filled level lies over the conduction edge or within 0.3 eV of it, so in a larger cell the band may take its electrons.", "In the second form at −1, the film doesn't go back once the defect is undone, but in r²SCAN stays 0.34 eV over where it began."], "note_on_the_runs": "A run of rough relaxations has up to four, with the time of all and the steps of the longest.", "run_times": ["rough r²SCAN relaxations of a search, in our DFT code, 31 runs (154 to 155 atoms): 44 to 480 s each on 8 vCPUs (AMD EPYC, Intel Xeon).", "relaxations with a learned potential, and not DFT, 2 runs (155 atoms): 5 s each on one shared H100.", "rough r²SCAN relaxations of a search, in our DFT code, 30 runs (154 to 155 atoms): 72 to 2,081 s each on 4 vCPUs (AMD EPYC, AMD EPYC 9755, Intel Xeon).", "r²SCAN relaxation and single point, in our DFT code, 7 runs (154 to 155 atoms): 141 to 328 s each on 8 vCPUs (AMD EPYC, AMD EPYC 9755, Intel Xeon).", "single points in HSE06, DD-PBE0, HISS, with the search for lower states, in our DFT code, 2 runs (155 atoms): 37 to 58 s each on one H100.", "HSE06 relaxation and single point, in our DFT code, 2 runs (155 atoms): 34 to 36 s each on one H100.", "r²SCAN force constants by finite differences, in our DFT code, 3 runs (155 atoms): 232 to 575 s each on 8 vCPUs (AMD EPYC, AMD EPYC 9755).", "single points in HSE06, DD-PBE0, HISS, with the search for lower states, in our DFT code, 3 runs (154 to 155 atoms): 35 to 83 s each on one H200.", "HSE06 relaxation and single point, in our DFT code, 3 runs (154 to 155 atoms): 19 to 51 s each on one H200.", "the molecule H₂ in each method, in our DFT code (2 atoms): 46 s on one H200.", "single points in r²SCAN, HSE06, DD-PBE0, HISS, with the search for lower states, in our DFT code (154 atoms): 112 s on one H200.", "single points in HSE06, with the search for lower states, in our DFT code (154 atoms): 38 s on one H200."]}